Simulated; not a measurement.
{"formula": "Zn2WO4", "space_group": "C2/c", "property": "point defect", "of": {"defect": "O vacancy", "site_is_one_of": [["O", "8f", 0.1522, 0.4502, 0.1577], ["O", "8f", 0.1512, 0.2948, 0.676]]}, "method": {"name": "HSE06 supercell at one k-point, with the atoms held where r²SCAN left them after a search in PBEsol, and corrected for its size", "program": "VASP 6.6.1, with our DFT code for the band gap and the permittivities, and pydefect 0.10.1 for the correction", "known_error": "Seven anion vacancies' levels were 0.5 eV from measured ones on average."}, "notes": ["Charges from +2 to −4 were calculated, in a supercell of 70 atoms whose images lie 10.2 Å apart. There, at one mean-value k-point, away from Γ, VASP relaxed 20 defect structures with PBEsol, and then, with r²SCAN, the best at each charge that the defect held. A relaxation stops, often at its first step in the second functional, once it is predicted to gain under 4 meV more in the first or 8 meV in the second, and that gain is counted. One that runs out of steps may have up to 50 meV left. The size correction (after Kumagai and Oba) uses a static permittivity of 13 to 31 by axis.", "Each charge's spin was chosen at a k-point that splits degenerate levels, and in PBEsol unless another came close there, so a higher one may be the true one.", "The remaining notes are on the crystal's structure and ground state.", "The gap in r²SCAN is typically 20 to 30% too narrow, by our tests."], "caution": "Some of these results are doubtful; see the notes after them.", "values": {"host_band_gap_eV": 1.87, "stable_charges": [2, 1, 0, -1, -2], "transition_levels": [{"charges": "+2/+1", "above_valence_band_eV": 0.32, "below_conduction_band_eV": 1.55}, {"charges": "+1/0", "above_valence_band_eV": 0.97, "below_conduction_band_eV": 0.9}, {"charges": "0/-1", "above_valence_band_eV": 1.17, "below_conduction_band_eV": 0.7}, {"charges": "-1/-2", "above_valence_band_eV": 1.4, "below_conduction_band_eV": 0.47}]}, "structure": {"cell": {"a": 7.924, "b": 10.906, "c": 4.787, "beta": 115.23}, "sites": [["Zn", "8f", 0.1433, 0.1192, 0.4662], ["W", "4e", 0, 0.6029, 0.25], ["O", "8f", 0.1522, 0.4502, 0.1577], ["O", "8f", 0.1512, 0.2948, 0.676]], "relaxed_in": "r²SCAN", "starting_structure": "a calculated one from the Open Quantum Materials Database"}, "ground_state": {"method": "r²SCAN", "program": "our DFT code", "energy_above_hull_meV_per_atom": 92, "magnetic_order": "none"}, "notes_on_the_results": {"notes": ["VASP then ran HSE06 on six of the defect's structures and on the perfect cell, with the atoms held. Those are the states that were stable in r²SCAN or might become so, and the hybrid hasn't tested any other charge. The valence-band top is the perfect cell's highest level, moved by r²SCAN's step from its k-point to the true top, and the gap of 1.9 eV is HSE06's by our DFT code. These values leave out spin–orbit coupling, which narrows the ground state's gap by 0.05 eV.", "As the Fermi level rises through the gap, the defect's charge goes from +2 to +1, then 0, then −1, then −2. (+2/+1) lies 0.32 eV above the valence-band top and 1.55 eV below the conduction-band bottom. (+1/0) lies 0.97 eV above the valence-band top and 0.90 eV below the conduction-band bottom. (0/−1) lies 1.17 eV above the valence-band top and 0.70 eV below the conduction-band bottom. (−1/−2) lies 1.40 eV above the valence-band top and 0.47 eV below the conduction-band bottom.", "Counting from the valence-band top, the study from r²SCAN's energies, in the same gap, has (+2/+1) at 0.44 eV; (+1/0) at 0.74 eV; (0/−1) at 1.08 eV; (−1/−2) at 1.37 eV.", "At a charge of +2, its nearest W (at first 1.78 Å away) moves about 0.45 Å outwards, and its nearest Zn (at first 2.15 Å away) moves about 0.45 Å outwards. At a charge of +1, with one unpaired electron and 81% of the atoms' spin on one W, its nearest W (at first 1.78 Å away) moves about 0.3 Å outwards, and its nearest Zn (at first 2.15 Å away) moves about 0.45 Å outwards. At a charge of 0, its nearest W (at first 1.78 Å away) moves about 0.05 Å inwards, and its nearest Zn (at first 2.15 Å away) moves about 0.3 Å outwards. At a charge of −1, with one unpaired electron and 77% of the atoms' spin on one W, its nearest W (at first 1.78 Å away) moves about 0.25 Å inwards, and its nearest Zn (at first 2.15 Å away) moves about 0.6 Å inwards. At a charge of −2, with two unpaired electrons and 84% of the atoms' spin on one W, its nearest W (at first 1.78 Å away) moves about 0.15 Å inwards, and its nearest Zn (at first 2.15 Å away) moves about 0.7 Å inwards.", "At a charge of −3, HSE06 leaves a force of 0.9 eV/Å, net of any in the perfect cell, on an atom of a localised state that misses being stable by 0.35 eV, so that state might gain up to some tenths of an eV by relaxing.", "It didn't settle on every site, so a lower one may have been missed.", "In r²SCAN another spin lay about as low at a charge of −2. The hybrid wasn't run with that spin, so such a charge may be more stable than it seems here.", "The charges 0 and −1 are stable by 0.11 eV at most, which is within this method's error, so they may not all be stable."]}, "run_times": {"this_property": ["Our DFT code, r²SCAN single point (14 atoms, 60 k-points): 7 s on 4 vCPUs (AMD EPYC).", "Our DFT code, HSE06 single point with band energies (14 atoms, 90 k-points, bands at 4 k-points): 2.4 min on 16 vCPUs (AMD EPYC).", "Our DFT code, r²SCAN single point with band energies (14 atoms, 96 k-points, bands at 4 k-points): 11 s on 4 vCPUs (AMD EPYC).", "Our DFT code, r²SCAN DFPT Γ-point phonons, permittivity and Born charges with their ground state (14 atoms, 144 k-points, further k-points of its own for the field's response): 2.7 min on 16 vCPUs (AMD EPYC).", "pydefect, finite-size charge corrections, 29 runs: 2 to 3 s each on 4 vCPUs, summing to 67 s.", "Its runs, timed or not, include those on the perfect crystal, and the semilocal search for the defect's structures."]}}